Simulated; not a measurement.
{"formula": "MnInZrS3", "space_group": "Cmcm", "property": "orbital make-up of the electronic states", "method": {"name": "r²SCAN, with Löwdin's projections of the states", "program": "our DFT code", "known_error": "In our tests on 61 crystals, our DFT code and VASP agreed within 0.05 eV on a centre and 1 point on a share nine times in ten, but another choice of orbitals often changes a share by 10 to 60% of itself, and typically moves a centre by 0.1 eV, or by 0.3 for an early metal's d and 0.7 for a metal's p."}, "notes": ["Our DFT code projects the states on free atoms' orbitals, made orthogonal by Löwdin's method, and our own script averages over energy, so counts and shares are approximate.", "A shell's centre is the mean energy of the middle 80% of its filled states, over all its element's atoms, and its marks are the means around their 10% and 90% points. Its count includes its share of the bonds, so a formally empty shell has one too.", "Energies are from the Fermi level, and states are counted down to −12 eV, or −17 for In 5s, In 5p, Zr 4d and S 3p. A shell may have gaps between its marks, so its centre is a mean and needn't be a level. Weight in a distant band can pull a mark far out, and the centre too.", "Densities of states are of both spins, and are converged to about 5%, except beside narrow peaks and in dips. Those at the Fermi level are averaged over about 0.1 eV, so beside a steep edge they take in its tail.", "The rest of the states lies in shells that aren't named, such as most elements' outer s, or in no orbital, as between the atoms. Most metals' empty p shells aren't projected on, so their neighbours' counts and shares take in part of that weight.", "These states are calculated without spin–orbit coupling, which would split In 5p.", "The remaining notes are on the crystal's structure and ground state.", "Without a U, r²SCAN can turn an insulating sulfide or selenide with moments into a metal, as r²SCAN did GaV₄S₈ in our tests, though most such metals had no gap in HSE06 either.", "r²SCAN can give a metal moments that are too large, or that the real one lacks, and can choose the wrong order."], "structure": {"cell": {"a": 3.743, "b": 13.79, "c": 10.04}, "sites": [["Mn", "4c", 0, 0.4384, 0.25], ["In", "4c", 0, 0.7294, 0.25], ["Zr", "4a", 0, 0, 0], ["S", "4c", 0, 0.0507, 0.25], ["S", "8f", 0, 0.3708, 0.0361]], "relaxed_in": "r²SCAN", "starting_structure": "a calculated one from the Alexandria database"}, "values": {"filled_shells": {"Mn 3d": {"electrons_per_atom": 5.5, "centre_eV": -3.48, "lower_mark_eV": -5.3, "upper_mark_eV": -1.5}, "In 5s": {"electrons_per_atom": 1.8, "centre_eV": -4.26, "lower_mark_eV": -7.0, "upper_mark_eV": -2.0}, "In 5p": {"electrons_per_atom": 1.0, "centre_eV": null, "lower_mark_eV": null, "upper_mark_eV": -1.9}, "Zr 4d": {"electrons_per_atom": 2.9, "centre_eV": null, "lower_mark_eV": null, "upper_mark_eV": -0.5}, "S 3p": {"electrons_per_atom": 4.7, "centre_eV": -4.35, "lower_mark_eV": -6.2, "upper_mark_eV": -2.2}}, "states_at_the_fermi_level_per_eV_per_atom": 0.27, "mean_states_per_eV_per_atom_in_ranges_from_the_fermi_level": {"−1.5 to 0 eV": 0.18, "−0.3 to 0 eV": 0.2, "0 to 0.3 eV": 0.3, "0 to 1.5 eV": 0.57}, "shares_at_the_fermi_level_percent": {"Zr 4d": 51, "Mn 3d": 22, "S 3p": 10, "In 5p": 8, "In 5s": 1, "the rest": 7}, "states_at_the_fermi_level_per_eV_per_atom_of_its_element": {"Mn 3d": 0.36, "In 5s": 0.023, "In 5p": 0.13, "Zr 4d": 0.82, "S 3p": 0.056}}, "ground_state": {"method": "r²SCAN", "program": "our DFT code", "energy_above_hull_meV_per_atom": 87, "magnetic_order": "antiferromagnetic"}, "notes_on_the_results": {"notes": ["Part of In 5p lies far down, among the s bands, which pull its lower mark down to −14.2 eV, and can pull its centre too, which comes out at −6.13 eV, so neither is given as a value.", "Part of Zr 4d lies far down, among the s bands, which pull its lower mark down to −10.5 eV, and can pull its centre too, which comes out at −4.03 eV, so neither is given as a value.", "Within 1.5 eV of the Fermi level the density of states, per eV and atom and averaged over about 0.1 eV, is highest (0.84) at +1.40 eV. Within 1.5 eV of the Fermi level it is lowest (0.089) at −1.05 eV."]}, "run_times": {"this_property": ["Our DFT code, r²SCAN single point with density of states (24 atoms, 120 k-points, 630-point k-mesh for the density of states, spin-polarised): 1.8 min on 16 vCPUs (AMD EPYC)."]}}